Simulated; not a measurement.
{"formula": "Ta5As4", "space_group": "I4/m", "property": "electron–phonon coupling and superconductivity", "method": {"name": "Harmonic phonons and their coupling to the electrons by linear response in PBEsol, with spin–orbit coupling, and then the isotropic Eliashberg equations, with an assumed μ* of 0.13, the conventional value (arXiv:cond-mat/9604124), which we take at the phonons' root mean square energy", "program": "dft", "known_error": "In our tests on 11 heavy superconductors it gave 0.4 to 3.4 times the measured transition temperatures, and typically 0.8 times."}, "notes": ["The mesh of phonons stands for a supercell 17 Å wide. The electrons' smearing of 0.4 eV, with which the phonons were calculated, can hide a weak charge-density wave. For the sums over the Fermi surface, the phonons and their coupling were interpolated onto a much denser mesh.", "A transition temperature of zero means that none was found down to 0.1 K.", "It's in PBEsol since we don't run r²SCAN's linear response with spin–orbit coupling."], "caution": "Some of these results are doubtful; see the notes after them.", "structure": {"cell": {"a": 9.837, "c": 3.446}, "sites": [["Ta", "2a", 0, 0, 0], ["Ta", "8h", 0.3054, 0.3686, 0], ["As", "8h", 0.0526, 0.2826, 0]], "relaxed_in": "r²SCAN", "starting_structure": "a measured one from the Crystallography Open Database"}, "values": {"electron_phonon_coupling_lambda": 0.31, "lambda_by_the_element_that_moves": {"Ta": 0.19, "As": 0.12}, "three_lowest_branches_share_of_lambda_percent": 18, "most_strongly_coupled_share_of_the_zone_that_gives_half_of_lambda_percent": 36, "superconducting_temperature_K": 0.0, "superconducting_temperature_at_other_mu_star_K": {"0.10": 0.12, "0.16": 0}, "superconducting_temperature_anisotropic_K": 0.0, "sommerfeld_coefficient_with_phonon_enhancement_mJ_per_K2_per_mol_of_formula_units": 9.9, "states_of_both_spins_at_fermi_level_per_eV_per_atom": 0.35, "plasma_energy_eV": 2.5, "root_mean_square_fermi_speed_1e6_m_per_s": 0.35, "coupling_weighted_logarithmic_mean_phonon_energy_meV": 17, "coupling_weighted_root_mean_square_phonon_energy_meV": 20, "lambda_times_mean_square_phonon_energy_meV2": 120, "phonon_energy_below_which_half_of_lambda_lies_meV": 17, "highest_phonon_energy_meV": 32}, "ground_state": {"method": "r²SCAN", "program": "dft", "energy_above_hull_meV_per_atom": 0, "magnetic_order": "none"}, "notes_on_the_results": {"notes": ["The values aren't for the structure given, but for the one to which it relaxes again in PBEsol without spin–orbit coupling, where its volume is 2.6% smaller.", "With an eighth of the points on the mesh for the Fermi surface, λ comes out 2% higher. The full mesh's density of states is within 3% of the converged one. The phonons' own mesh wasn't refined."]}, "run_times": {"this_property": ["PBEsol single point, 2 runs (9 atoms): 5 s (81 k-points) and 10 s (625 k-points) on 4 vCPUs.", "PBEsol relaxation (9 atoms, 324 k-points, 6 steps): 46 s on 4 vCPUs (AMD EPYC 7R43).", "PBEsol+SOC DFPT electron–phonon coupling with its ground state, Boltzmann resistivity and Eliashberg equations (9 atoms, 192 k-points, 24-point q-mesh, 3,000-point fine k- and q-mesh): 38 min on 60 vCPUs (Intel Xeon).", "Together these used 38 vCPU-hours."]}}